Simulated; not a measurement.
{"formula": "Ca2NbO4", "space_group": "Pbam", "property": "magnetic ground state among collinear orders", "method": {"name": "r²SCAN", "program": "dft", "known_error": "On insulators without a U in our tests, it told rightly whether a magnet has a net moment or is an antiferromagnet in 124 of 135, missed measured ordered moments by 0.4 μB on average, and gave an order to 9 of 22 that really have none. Its competing phases and elements may have used any of our builds. Put on one zero, their energies agreed within 0.13 meV per atom in nine of ten, but about one magnetic run in fifty ended in another state."}, "structure": {"cell": {"a": 5.793, "b": 9.715, "c": 6.298}, "sites": [["Ca", "4g", 0.078, 0.6792, 0], ["Ca", "4h", 0.0735, 0.6749, 0.5], ["Nb", "4e", 0, 0, 0.2292], ["O", "4g", 0.2463, 0.4497, 0], ["O", "4h", 0.2258, 0.955, 0.5], ["O", "8i", 0.1234, 0.1893, 0.2467]], "relaxed_in": "r²SCAN", "starting_structure": "a calculated one from the Alexandria database"}, "values": {"magnetic_order": "none", "kind_of_order_is_decided_in_this_method": true, "net_moment_μB_per_formula_unit": 0.0}, "ground_state": {"method": "r²SCAN", "program": "dft", "energy_above_hull_meV_per_atom": 71}, "notes_on_the_results": {"notes": ["The crystal's relaxation began in space group Pbam with 14 atoms in the primitive cell, and didn't keep that symmetry.", "No lower state came from starting with parallel or opposed spins.", "At its size, the gap in r²SCAN is typically 20 to 40% too narrow, by our tests, and can be under half the real one."]}}